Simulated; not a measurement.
{"formula": "Zr4NiC3", "space_group": "P6_3/mmc", "property": "plasma frequency and Fermi velocity", "method": {"name": "r²SCAN", "program": "The DFT code and BoltzTraP2 26.3.1", "known_error": "In our tests on 28 metals, its plasma frequencies missed the measured ones by 13% in the median and were mostly too high, most of all in the magnets Fe and FeSn, at 1.7 and 2.6 times the measured."}, "notes": ["BoltzTraP2 interpolated the bands from 588 irreducible k-points. The sums over the Fermi surface are at 300 K, without spin–orbit coupling. The plasma frequency is Drude's, unscreened. All electrons are taken to have one mean free path λ, which isn't calculated. Correlations that make electrons heavier are left out."], "structure": {"cell": {"a": 3.341, "c": 23.509}, "sites": [["Zr", "4e", 0, 0, 0.1697], ["Zr", "4f", "1/3", "2/3", 0.0561], ["Ni", "2c", "1/3", "2/3", 0.25], ["C", "2a", 0, 0, 0], ["C", "4f", "1/3", "2/3", 0.6178]], "relaxed_in": "r²SCAN", "starting_structure": "a calculated one from the Open Quantum Materials Database"}, "values": {"plasma_frequency_eV": 2.5, "rms_fermi_velocity_1e5_m_per_s": 3.96, "resistivity_times_mean_free_path_1e-16_ohm_m2": 32.9, "lowest_plasma_frequency_eV": 1.94, "highest_plasma_frequency_eV": 2.73, "resistivity_times_mean_free_path_along_best_axis_1e-16_ohm_m2": 26.7, "resistivity_times_mean_free_path_along_worst_axis_1e-16_ohm_m2": 61.1}, "ground_state": {"method": "r²SCAN", "program": "dft", "energy_above_hull_meV_per_atom": 94, "magnetic_order": "none"}, "notes_on_the_results": {"notes": ["The plasma frequency is 2.73 eV in the ab plane and 1.94 along c, with a root mean square of 2.50. On their own k-mesh, these sums have 0.22 states per eV and atom at the Fermi level.", "The resistivity times λ is 26.7 × 10⁻¹⁶ Ω m² in the ab plane and 61.1 along c, with a harmonic mean of 32.9."]}, "run_times": {"this_property": ["r²SCAN single point with band energies, 7 runs (16 atoms, 288 k-points): from 11 s (bands at 88 k-points) to 52 s (bands at 320 k-points) on 16 vCPUs, summing to 2.8 min.", "BoltzTraP2, band interpolation and Boltzmann transport, 4 runs (16 atoms): from 3 s (6 bands, 88 irreducible k-points) to 5 s (6 bands, 588 irreducible k-points) on 4 vCPUs (AMD EPYC), summing to 15 s.", "Together these used 46 vCPU-minutes."]}}